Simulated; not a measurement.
{"series": "Capture at the levels of v_Si–O_i in 4H-SiC", "what_changes": "the charge", "about": "These values are gathered from the members' own records, and the series may have further members that aren't given here. A pair of members is compared in the methods that have both. The methods disagree on it if two put it in opposite orders, each by more than any stated margin, and it's otherwise too close to tell if one is within that margin. Signs are counted likewise. A percentage is null where the mean size is within the margin. Agreement between methods doesn't show that they're right.", "quantities": [{"quantity": "the level above the valence band, in eV", "methods_and_checks": ["DFT, in supercells of 120 to 224 sites, with the screened hybrid HSE06, r²SCAN with 1/ε∞ of exact exchange (DD-r²SCAN), the middle-range hybrid HISS and plain r²SCAN. Each has its own band edges and its own curves, along the line between the two charges' minima. A small v is a vacancy. HSE06's levels passed their lab check, missing 55 measured ones, mostly in Si, Ge and GaN, by 0.13 eV on average (10% of the gap), while HISS's and r²SCAN's failed it. HSE06's differences within a host missed by 0.14 eV, nearly their own mean size, its only three in oxides were about 0.4 eV too shallow, and no gate oxide or silicon nitride was checked."], "members": [{"member": "(+1/0)", "note": "It lies on the hexagonal site of Si. Its own record has further notes. The search for starts, in HSE06 or r²SCAN, met a state well under its own lowest v_Si–O_i(+1), at this charge or another, in which the host had rearranged further or another defect had formed. That state wasn't taken as a start. The search for starts, in HSE06 or r²SCAN, met a state well under its own lowest v_Si–O_i(0), at this charge or another, in which the host had rearranged further or another defect had formed. That state wasn't taken as a start.", "HSE06": 0.7, "DD-r²SCAN": 0.69, "HISS": 0.88, "r²SCAN": 0.24}, {"member": "(0/-1)", "note": "It lies on the hexagonal site of Si. Its own record has further notes. The search for starts, in HSE06 or r²SCAN, met a state well under its own lowest v_Si–O_i(0), at this charge or another, in which the host had rearranged further or another defect had formed. That state wasn't taken as a start.", "HSE06": 2.02, "DD-r²SCAN": 2.22, "HISS": 2.44, "r²SCAN": 1.67}, {"member": "(-1/-2)", "note": "It lies on the quasi-cubic site of Si. Its own record has further notes. The search for starts, in HSE06 or r²SCAN, met a state well under its own lowest v_Si–O_i(-2), at this charge or another, in which the host had rearranged further or another defect had formed. That state wasn't taken as a start.", "HSE06": 2.59, "DD-r²SCAN": 2.79, "HISS": 3.0, "r²SCAN": 2.26}], "agreement": {"margin": 0.03, "all methods": {"on_each_member's_sign": {"agree": 3, "disagree": 0}, "on_each_pair's_order": {"agree": 3, "disagree": 0}}, "DD-r²SCAN against HSE06": {"on_each_member's_sign": {"agree": 3, "disagree": 0}, "on_each_pair's_order": {"agree": 3, "disagree": 0}, "mean_difference": 0.13, "mean_absolute_difference_as_percent_of_the_mean_size": 7.7, "mean_absolute_difference_in_changes_between_members_as_percent_of_their_mean_size": 11.1}, "HISS against HSE06": {"on_each_member's_sign": {"agree": 3, "disagree": 0}, "on_each_pair's_order": {"agree": 3, "disagree": 0}, "mean_difference": 0.337, "mean_absolute_difference_as_percent_of_the_mean_size": 19.0, "mean_absolute_difference_in_changes_between_members_as_percent_of_their_mean_size": 12.7}, "r²SCAN against HSE06": {"on_each_member's_sign": {"agree": 3, "disagree": 0}, "on_each_pair's_order": {"agree": 3, "disagree": 0}, "mean_difference": -0.38, "mean_absolute_difference_as_percent_of_the_mean_size": 21.5, "mean_absolute_difference_in_changes_between_members_as_percent_of_their_mean_size": 6.9}}}, {"quantity": "the mean of the two charges' relaxation energies, in eV"}, {"quantity": "the classical barrier to capturing an electron, in eV, where the level is in the gap and the curves give one under 2.5", "methods_and_checks": ["DFT, in supercells of 120 to 224 sites, with the screened hybrid HSE06, r²SCAN with 1/ε∞ of exact exchange (DD-r²SCAN), the middle-range hybrid HISS and plain r²SCAN. Each has its own band edges and its own curves, along the line between the two charges' minima. A small v is a vacancy. These missed their lab check: half of 16 in HSE06 were 0.12 to 2.3 eV where the measured activation energy is under 0.09, so a high one doesn't show that the real capture is slow."], "members": [{"member": "(+1/0)", "note": "It lies on the hexagonal site of Si. Its own record has further notes. HSE06's is 1.0 to 1.6, by where the extension begins. HISS's rests on an extended curve."}, {"member": "(0/-1)", "note": "It lies on the hexagonal site of Si. Its own record has further notes. HSE06's is 0.3 to 0.5, by where the extension begins. DD-r²SCAN's and HISS's rest on an extended curve. In HSE06, DD-r²SCAN and HISS v_Si–O_i(-1) changes its electronic state on the way to the conduction band, probably as its remaining hole hops to the carrier's atom."}, {"member": "(-1/-2)", "note": "It lies on the quasi-cubic site of Si. Its own record has further notes.", "HSE06": 0.02, "DD-r²SCAN": 0.07, "HISS": 0.02, "r²SCAN": 0.0}]}, {"quantity": "the classical barrier to capturing a hole, in eV, where the level is in the gap and the curves give one under 2.5", "methods_and_checks": ["DFT, in supercells of 120 to 224 sites, with the screened hybrid HSE06, r²SCAN with 1/ε∞ of exact exchange (DD-r²SCAN), the middle-range hybrid HISS and plain r²SCAN. Each has its own band edges and its own curves, along the line between the two charges' minima. A small v is a vacancy. These missed their lab check: half of 16 in HSE06 were 0.12 to 2.3 eV where the measured activation energy is under 0.09, so a high one doesn't show that the real capture is slow."], "members": [{"member": "(+1/0)", "note": "It lies on the hexagonal site of Si. Its own record has further notes. HSE06's, DD-r²SCAN's and HISS's rest on an extended curve. In HSE06 and DD-r²SCAN v_Si–O_i(+1) changes its electronic state on the way to the valence band, probably as its remaining electron hops to the carrier's atom.", "HSE06": 0.01, "DD-r²SCAN": 0.01, "HISS": 0.03, "r²SCAN": 0.0}, {"member": "(0/-1)", "note": "It lies on the hexagonal site of Si. Its own record has further notes. HSE06's, HISS's and r²SCAN's rest on an extended curve."}, {"member": "(-1/-2)", "note": "It lies on the quasi-cubic site of Si. Its own record has further notes. HSE06's is over 2.5."}]}]}